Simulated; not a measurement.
{"formula": "CdGa4Sb4Se", "space_group": "R3m", "property": "surface energy and band edges", "of": {"face": "(1 0 -1 1)", "terminations": ["half a plane of Ga, with Sb at 0.19 Å, Ga at 0.74 Å and Se at 0.91 Å beneath it as cut", "half a plane of Ga, with Sb at 0.56 Å, Ga at 0.75 Å, Sb at 1.30 Å and Cd at 1.50 Å beneath it as cut"]}, "method": {"name": "r²SCAN+rVV10 on a slab", "program": "dft"}, "notes": ["The cut leaves half of one plane on each side, and a face that ends in a whole plane can have very different values.", "The cut breaks 7.9 Ga–Sb (2.63 to 2.65 Å) and 1.3 Cd–Se (2.69 Å) bonds per nm², for the two new faces together.", "The slab's two sides differ, so its energy and stress are their means, and any pair of numbers is in the order of the terminations.", "The slab is bare and stoichiometric. A learned potential (PET-OMat) chose its cut.", "The values leave out spin–orbit coupling.", "The remaining notes are on the crystal's structure and ground state.", "The ground state's two gaps alone don't show whether spin–orbit coupling has inverted the bands.", "With spin–orbit coupling a gap in r²SCAN+rVV10 is usually too narrow, unless the bands are inverted, so it needn't be nearer the real one than the gap without."], "caution": "Some of these results are doubtful; see the notes after them.", "structure": {"cell": {"a": 4.312, "c": 53.007}, "sites": [["Cd", "3a", 0, 0, 0], ["Ga", "3a", 0, 0, 0.1981], ["Ga", "3a", 0, 0, 0.3986], ["Ga", "3a", 0, 0, 0.5979], ["Ga", "3a", 0, 0, 0.7982], ["Sb", "3a", 0, 0, 0.1481], ["Sb", "3a", 0, 0, 0.5479], ["Sb", "3a", 0, 0, 0.7481], ["Sb", "3a", 0, 0, 0.9478], ["Se", "3a", 0, 0, 0.3526]], "relaxed_in": "r²SCAN+rVV10", "starting_structure": "a calculated one, made by putting other elements into a structure from the Materials Project or the Crystallography Open Database and relaxing it with the learned potential PET-OMat", "slab": {"atoms": 100, "thickness_A": 18.6, "surface_cell": {"a": 8.62, "b": 17.84, "gamma": 96.9}}}, "values": {"mean_surface_energy_J_per_m2": null, "ionisation_energy_eV": null, "electron_affinity_eV": null}, "ground_state": {"method": "r²SCAN+rVV10", "program": "dft", "energy_above_hull_meV_per_atom": 7, "magnetic_order": "none"}, "notes_on_the_results": {"notes": ["As cut, the slab seems to have an electric field inside, from a polar cut or from charge that passes between its sides, and it wasn't relaxed. Another termination of this face needn't have one. Such a field tilts a slab's levels, and makes its energy depend on its thickness. So its figures are unreliable, and none is given as a value.", "The remaining notes are on the crystal's structure and ground state.", "In r²SCAN+rVV10, a gap as narrow as this crystal's is often half the real one, or less."], "on_the_method": {"known_error": "None applies, since it gives no value."}}, "run_times": {"this_property": ["The learned potential PET-OMat, first guess at the structure, which DFT may not use (10 atoms): 9 s on 4 vCPUs (AMD EPYC).", "The learned potential PET-OMat, screening and relaxations of candidate slabs, 5 runs (at most 128 atoms): from 18 s (1 face) to 7.5 min (14 faces) on 16 vCPUs, summing to 12 min.", "r²SCAN+rVV10 relaxation in a fixed cell, 4 runs (6 k-points, cell with vacuum): from 47 s (50 atoms, 4 steps) to 2.5 min (80 atoms, 4 steps) on 16 vCPUs (AMD EPYC), summing to 6.5 min.", "r²SCAN+rVV10 single point, 9 runs: from 13 s (10 atoms, 98 k-points) to 3.0 min (10 atoms, 676 k-points) on 4 vCPUs, summing to 11 min.", "r²SCAN+rVV10 single point, 25 runs: from 19 s (20 atoms, 49 k-points, cell with vacuum) to 14 min (100 atoms, 28 k-points, cell with vacuum) on 16 vCPUs, summing to 1.7 h.", "r²SCAN+rVV10 single point (160 atoms, 14 k-points, cell with vacuum): 11 min on 32 vCPUs (AMD EPYC).", "r²SCAN+rVV10 single point with band energies, 2 runs (80 atoms, cell with vacuum): 4.6 min (7 k-points, bands at 15 k-points) and 6.6 min (8 k-points, bands at 17 k-points) on 16 vCPUs (AMD EPYC).", "r²SCAN+rVV10 single point with band energies, 2 runs (10 atoms, bands at 1 k-point): 10 s (64 k-points) and 17 s (100 k-points) on 4 vCPUs.", "HSE06 single point with band energies (10 atoms, 64 k-points, bands at 3 k-points): 59 s on 16 vCPUs (AMD EPYC).", "HSE06 single point (50 atoms, 3 k-points, cell with vacuum): 37 min on 16 vCPUs (AMD EPYC).", "HSE06 single point (50 atoms, 4 k-points, cell with vacuum): 50 min on 32 vCPUs (AMD EPYC).", "Together these used 79 vCPU-hours.", "These runs were for 10 cuts of its faces together."]}}